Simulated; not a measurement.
{"layers_of": "OH", "formula": "HO", "series": "Only the coverage changes.", "face": "ε-TaN(10-11)", "about": "Part of a network of reactions for the thermal atomic layer deposition of TaN on itself. The slab was cut from the crystal at rev-vdW-DF2's lattice (a = 5.210, c = 2.913 Å), and is 9.2 Å thick, with its lowest 58% of atoms held and N outermost. In rev-vdW-DF2 it had the lowest surface energy of 12 endings with the film's own formula, of 4 low-index faces that aren't polar, each in its smallest cell. In rev-vdW-DF2's tests of this slab with Cl, CO and an adatom, a finer k-mesh than the energies' moved an energy of adsorption by up to 0.02 eV (0.7%), a wider cell (where the site was the same) by 0.006 eV (0.3%), and more held layers by 0.03 eV (1.1%), where the percentages are of those energies' mean size. Vibrations are taken on a rigid slab, so by the reduced mass the stretch of a bond to one of its N, other than H's, can be a quarter or more too low. The film is taken to be this form of the crystal, though it may grow in another, or be amorphous.", "method": "Plane-wave PAW DFT in our DFT code. rev-vdW-DF2 made the structures and vibrations, from starts that learned potentials proposed, and r²SCAN+rVV10, optB88-vdW and RPBE are single points on those structures. optB88-vdW is close kin to rev-vdW-DF2, so their agreement shows little. RPBE has no dispersion, so it binds large fragments too weakly, to the slab and to each other. A star marks what is adsorbed. Energies are electronic, with no zero-point energy unless they say so. PET-MAD ran with D3 dispersion. The slab is Ta48N48, with its lowest 56 atoms held, in a cell of 1.12 nm² by 25 Å, with a dipole correction. Its k-mesh is 2×2 shifted for structures and 3×3 shifted for energies, which are extrapolated from a Gaussian smearing of 0.2 eV. Each energy had a search for lower electronic states. rev-vdW-DF2's also tested for a magnet, and the other methods have spin only where it found one. Each layer is the lowest that was found with every copy whole and touching the slab, and with no atom of the slab over about 1.8 Å from its site. It has to repeat with the cell, so an order that doesn't fit is missed. Copies may not come within bonding distance, of about 1.25 single bonds, except by metal, Si or B atoms, or as bare P. Nothing here tests a layer against breaking up, or against a compound of the film.", "known_errors": ["Against 9 binding energies of H, O and small molecules on Ru, Rh and Ir, derived from measurements, the mean absolute error was 0.33 eV (29% of the mean size) in rev-vdW-DF2, 0.49 (43%) in r²SCAN+rVV10, 0.33 (29%) in optB88-vdW and 0.29 (25%) in RPBE. In rev-vdW-DF2, all of them were too strong. RPBE's error is mostly that of NH₃ and two alkanes, which it binds too weakly or not at all. In rev-vdW-DF2, 7 differences between them of over 0.2 eV (0.61 on average) were 25% off, and 100% had the right sign. So rev-vdW-DF2 missed our pass mark (0.2 eV and 25%, with differences under 50% off and 85% right in sign). Trends between faces are barely tested. No measured case had a halogen, a precursor or a large ligand, or was on Mo or a compound.", "Against the 7 densest layers seen in vacuum on Ru and Rh, the mean absolute error was 0.10 of a layer (17% of the mean size) in rev-vdW-DF2, 0.14 (23%) in r²SCAN+rVV10, 0.10 (17%) in optB88-vdW and 0.08 (14%) in RPBE. Ours end where one more molecule binds by under 30 kT, partly at assumed temperatures, and Cl's and Br's were 56% and 31% too dense in rev-vdW-DF2, though slow sticking may limit the measured ones. Against 2 measured falls of binding with coverage on Ru, the mean absolute error was 0.18 eV (41% of the mean size) in rev-vdW-DF2, 0.15 (34%) in r²SCAN+rVV10, 0.18 (40%) in optB88-vdW and 0.07 (16%) in RPBE. So rev-vdW-DF2 met our pass mark (20% in the layers, and 0.2 eV and 50% in the falls). No measured case was of a large ligand, or on Mo or a compound.", "For 42 random fragments and faces, a search twice as long from another seed differed by 0.010 eV a copy on average over 216 counts (4% of their mean change with coverage), and 0.24 at worst, where no atom of the slab had moved by over 0.8 Å. Where one had, it was 0.037 eV a copy on average over 69 counts (11% of their mean change with coverage), and 0.23 at worst.", "In 54 random cases with no spin in the narrower cells, VASP's r²SCAN+rVV10 gave the changes in a copy's mean energy with coverage within 0.011 eV of this program's on average (2.4% of their mean size), and 0.05 eV at worst."], "search": "At each count the learned potential PET-MAD began 64 to 112 relaxations, of ordered and random arrangements and of changes to the lowest. Another learned potential also ranked the lowest, with short anneals. DFT relaxed up to 7 of each count, and a lower one may exist.", "reaction": "H2O(g) → OH* + 0.5 H2(g)", "how_to_read": "A further copy's energy is the mean for those added since the row before. Structures have z from the clean slab's highest atom. Distances between copies leave out H. Only the last listed copy vibrates, with everything else still, and it needn't be a typical one.", "clean_face_in_rev-vdW-DF2": {"sides_Å": [[10.74, 0.0], [0.0, 10.42]], "repeats_of_its_smallest_cell": 4, "work_function_eV": 4.28, "highest_atoms_Å": "N 3.90 6.23 -2.36; N 9.27 8.84 -2.36; N 3.90 1.02 -2.36; N 9.27 3.63 -2.36; N 3.04 3.61 -1.82; N 8.41 6.21 -1.82; N 3.04 8.82 -1.82; N 8.41 1.00 -1.82; Ta 4.98 2.63 -1.22; Ta 10.35 5.23 -1.22; Ta 4.98 7.84 -1.22; Ta 10.35 0.02 -1.22; Ta 1.49 2.60 -0.89; Ta 6.86 5.21 -0.89; Ta 1.49 7.81 -0.89; Ta 6.86 0.00 -0.89; N 1.63 5.80 -0.83; N 7.01 8.41 -0.83; N 1.64 0.59 -0.83; N 7.01 3.20 -0.83; Ta 3.73 5.24 -0.56; Ta 9.10 7.85 -0.56; Ta 3.73 0.03 -0.56; Ta 9.10 2.64 -0.56; N 10.74 3.59 0.00; N 5.37 6.20 0.00; N 10.74 8.80 0.00; N 5.37 0.99 0.00"}, "layers": [{"copies": 1, "per_nm²": 0.9, "each_further_copy_eV": {"rev-vdW-DF2": -2.15, "r²SCAN+rVV10": -2.33, "optB88-vdW": -2.21, "RPBE": -1.63, "range": "0.70 eV, 34% of their mean size (0.18 eV without RPBE)", "signs": "agree"}, "in_rev-vdW-DF2": {"copies_by_their_bonds": {"O to 2 Ta": 1}, "bonds_to_the_slab_Å": {"O–Ta": "2.09 to 2.20"}, "mean_bader_charge_e": -0.65, "work_function_eV": 4.04, "largest_move_of_a_slab_atom_Å": 0.08, "the_last_copy's_wavenumbers_cm-1": "198 322 474 599 753 3626", "structure_Å": "O 9.67 6.24 0.59; H 10.35 6.34 1.28"}}, {"copies": 4, "per_nm²": 3.6, "each_further_copy_eV": {"rev-vdW-DF2": -2.14, "r²SCAN+rVV10": -2.33, "optB88-vdW": -2.22, "RPBE": -1.67, "range": "0.66 eV, 32% of their mean size (0.19 eV without RPBE)", "signs": "agree"}, "mean_of_all_copies_eV": {"rev-vdW-DF2": -2.14, "r²SCAN+rVV10": -2.33, "optB88-vdW": -2.22, "RPBE": -1.66}, "in_rev-vdW-DF2": {"copies_by_their_bonds": {"O to 2 Ta": 4}, "bonds_to_the_slab_Å": {"O–Ta": "2.08 to 2.35"}, "to_the_nearest_other_copy_Å": "4.39 to 4.72", "mean_bader_charge_e": -0.65, "work_function_eV": 3.71, "largest_move_of_a_slab_atom_Å": 0.16, "the_last_copy's_wavenumbers_cm-1": "202 229 460 628 769 3549", "structure_Å": "O 9.65 1.02 0.59; H 10.31 1.08 1.30; O 2.59 3.96 0.81; H 1.79 4.40 1.16; O 4.23 8.85 0.59; H 4.89 8.94 1.31; O 7.95 6.53 0.82; H 7.15 6.93 1.21"}}, {"copies": 6, "per_nm²": 5.4, "each_further_copy_eV": {"rev-vdW-DF2": -1.5, "r²SCAN+rVV10": -1.68, "optB88-vdW": -1.56, "RPBE": -0.97, "range": "0.71 eV, 50% of their mean size (0.18 eV without RPBE)", "signs": "agree"}, "mean_of_all_copies_eV": {"rev-vdW-DF2": -1.93, "r²SCAN+rVV10": -2.11, "optB88-vdW": -2.0, "RPBE": -1.43}, "in_rev-vdW-DF2": {"copies_by_their_bonds": {"O to 2 Ta": 5, "O to 1 Ta": 1}, "bonds_to_the_slab_Å": {"O–Ta": "1.98 to 2.33"}, "to_the_nearest_other_copy_Å": "2.40 to 4.16", "mean_bader_charge_e": -0.63, "work_function_eV": 3.6, "largest_move_of_a_slab_atom_Å": 0.24, "the_last_copy_is_bonded": "O to 2 Ta", "the_last_copy's_wavenumbers_cm-1": "202 328 473 618 750 3618", "structure_Å": "O 8.20 3.02 1.43; H 8.72 2.72 2.19; O 9.75 0.93 0.57; H 10.45 0.99 1.25; O 7.75 6.63 0.83; H 6.87 7.01 1.04; O 10.08 6.17 0.55; H 9.48 5.72 1.17; O 4.23 8.85 0.62; H 4.91 8.99 1.31; O 4.30 3.63 0.60; H 5.01 3.72 1.27"}}, {"copies": 8, "per_nm²": 7.1, "each_further_copy_eV": {"rev-vdW-DF2": -1.54, "r²SCAN+rVV10": -1.7, "optB88-vdW": -1.63, "RPBE": -1.04, "range": "0.66 eV, 45% of their mean size (0.16 eV without RPBE)", "signs": "agree"}, "mean_of_all_copies_eV": {"rev-vdW-DF2": -1.83, "r²SCAN+rVV10": -2.01, "optB88-vdW": -1.91, "RPBE": -1.33}, "in_rev-vdW-DF2": {"copies_by_their_bonds": {"O to 2 Ta": 6, "O to 1 Ta": 2}, "bonds_to_the_slab_Å": {"O–Ta": "1.96 to 2.37"}, "to_the_nearest_other_copy_Å": "2.40 to 3.53", "mean_bader_charge_e": -0.62, "work_function_eV": 3.93, "largest_move_of_a_slab_atom_Å": 0.24, "the_last_copy_is_bonded": "O to 2 Ta", "the_last_copy's_wavenumbers_cm-1": "192 322 485 577 764 3627", "structure_Å": "O 9.99 6.16 0.57; H 10.71 6.28 1.21; O 4.39 3.53 0.56; H 5.07 3.55 1.26; O 8.06 7.66 1.36; H 7.14 7.98 1.41; O 2.80 5.62 1.39; H 3.31 5.31 2.17; O 2.37 -1.17 0.84; H 1.47 -0.83 1.05; O 4.70 8.77 0.55; H 4.08 8.32 1.16; O 8.17 4.29 0.71; H 8.83 4.93 1.09; O 9.58 1.06 0.58; H 10.23 1.19 1.30"}}, {"copies": 10, "per_nm²": 8.9, "each_further_copy_eV": {"rev-vdW-DF2": -1.35, "r²SCAN+rVV10": -1.58, "optB88-vdW": -1.43, "RPBE": -0.75, "range": "0.83 eV, 65% of their mean size (0.23 eV without RPBE)", "signs": "agree"}, "mean_of_all_copies_eV": {"rev-vdW-DF2": -1.73, "r²SCAN+rVV10": -1.92, "optB88-vdW": -1.81, "RPBE": -1.22}, "in_rev-vdW-DF2": {"copies_by_their_bonds": {"O to 2 Ta": 8, "O to 1 Ta": 2}, "bonds_to_the_slab_Å": {"O–Ta": "1.96 to 2.29"}, "to_the_nearest_other_copy_Å": "2.39 to 2.62", "mean_bader_charge_e": -0.62, "work_function_eV": 4.27, "largest_move_of_a_slab_atom_Å": 0.24, "the_last_copy_is_bonded": "O to 2 Ta", "the_last_copy's_wavenumbers_cm-1": "248 324 466 850 990 3318", "structure_Å": "O 10.07 1.04 0.55; H 9.47 0.58 1.17; O 8.25 7.91 1.44; H 7.34 8.23 1.58; O 9.96 6.22 0.56; H 10.63 6.41 1.24; O 7.70 1.35 0.82; H 6.86 1.75 1.10; O 4.55 8.78 0.57; H 5.17 9.01 1.29; O 2.73 -0.03 1.39; H 1.81 0.27 1.47; O 8.15 4.33 0.65; H 8.79 4.95 1.07; O 2.34 3.94 0.81; H 1.48 4.30 1.11; O 4.70 3.68 0.52; H 4.14 3.21 1.17; O 2.76 6.91 0.67; H 3.41 7.55 1.07"}}, {"copies": 12, "per_nm²": 10.7, "each_further_copy_eV": {"rev-vdW-DF2": -0.73, "r²SCAN+rVV10": -0.88, "optB88-vdW": -0.81, "RPBE": -0.15, "range": "0.73 eV, 114% of their mean size (0.15 eV without RPBE)", "signs": "agree"}, "mean_of_all_copies_eV": {"rev-vdW-DF2": -1.57, "r²SCAN+rVV10": -1.75, "optB88-vdW": -1.65, "RPBE": -1.04}, "in_rev-vdW-DF2": {"copies_by_their_bonds": {"O to 2 Ta": 8, "O to 1 Ta": 4}, "bonds_to_the_slab_Å": {"O–Ta": "1.96 to 2.30"}, "to_the_nearest_other_copy_Å": "2.45 to 2.65", "mean_bader_charge_e": -0.6, "work_function_eV": 4.62, "largest_move_of_a_slab_atom_Å": 0.24, "the_last_copy_is_bonded": "O to 2 Ta", "the_last_copy's_wavenumbers_cm-1": "240 397 497 789 926 3476", "structure_Å": "O 2.81 -0.17 1.41; H 2.33 0.67 1.61; O 2.81 5.04 1.41; H 2.33 5.88 1.61; O 8.19 4.29 0.70; H 8.78 4.91 1.17; O 1.95 7.53 1.14; H 1.81 8.36 1.65; O 1.95 2.33 1.14; H 1.81 3.15 1.65; O -0.68 6.27 0.54; H 0.12 6.54 1.06; O -0.68 11.48 0.54; H 0.12 11.75 1.06; O 7.68 1.54 0.84; H 6.86 2.02 1.09; O 4.57 8.73 0.54; H 4.01 8.26 1.20; O 4.57 3.52 0.54; H 4.01 3.05 1.19; O 7.68 6.75 0.84; H 6.86 7.22 1.09; O 8.19 9.50 0.70; H 8.78 10.12 1.17"}}, {"copies": 13, "per_nm²": 11.6, "each_further_copy_eV": {"rev-vdW-DF2": 0.53, "r²SCAN+rVV10": 0.36, "optB88-vdW": 0.46, "RPBE": 1.18, "range": "0.82 eV, 130% of their mean size (0.17 eV without RPBE)", "signs": "agree"}, "mean_of_all_copies_eV": {"rev-vdW-DF2": -1.41, "r²SCAN+rVV10": -1.59, "optB88-vdW": -1.48, "RPBE": -0.87}, "in_rev-vdW-DF2": {"copies_by_their_bonds": {"O to 2 Ta": 7, "O to 1 Ta": 5, "O to 3 Ta": 1}, "bonds_to_the_slab_Å": {"O–Ta": "1.96 to 2.29"}, "to_the_nearest_other_copy_Å": "2.36 to 2.67", "mean_bader_charge_e": -0.6, "work_function_eV": 4.64, "largest_move_of_a_slab_atom_Å": 0.46, "the_last_copy_is_bonded": "O to 2 Ta", "the_last_copy's_wavenumbers_cm-1": "246 465 508 682 933 3361", "structure_Å": "O 2.16 7.51 1.10; H 1.99 8.34 1.59; O 2.81 -0.19 1.42; H 2.31 0.63 1.63; O 7.55 6.53 0.81; H 6.75 7.02 1.09; O 2.80 4.97 1.43; H 2.37 5.83 1.65; O 8.64 9.85 0.07; H 8.82 10.15 0.99; O 7.67 1.48 0.81; H 6.89 1.98 1.10; O 8.95 8.30 1.82; H 8.67 7.58 2.41; O 10.05 6.16 0.59; H 10.82 6.38 1.15; O 4.59 3.50 0.53; H 4.05 3.01 1.20; O 2.00 2.33 1.11; H 1.94 3.19 1.59; O 10.19 1.17 0.56; H 10.99 1.51 1.03; O 8.18 4.20 0.69; H 8.78 4.82 1.16; O 4.57 -1.70 0.54; H 3.96 -2.22 1.12"}}, {"copies": 14, "per_nm²": 12.5, "each_further_copy_eV": {"rev-vdW-DF2": 1.01, "r²SCAN+rVV10": 0.92, "optB88-vdW": 0.94, "RPBE": 1.53, "range": "0.61 eV, 55% of their mean size (0.09 eV without RPBE)", "signs": "agree"}, "mean_of_all_copies_eV": {"rev-vdW-DF2": -1.23, "r²SCAN+rVV10": -1.41, "optB88-vdW": -1.31, "RPBE": -0.7}, "in_rev-vdW-DF2": {"copies_by_their_bonds": {"O to 1 Ta": 8, "O to 3 Ta": 4, "O to 2 Ta": 2}, "bonds_to_the_slab_Å": {"O–Ta": "1.93 to 2.60"}, "to_the_nearest_other_copy_Å": "2.28 to 2.63", "mean_bader_charge_e": -0.59, "work_function_eV": 4.81, "largest_move_of_a_slab_atom_Å": 0.26, "the_last_copy_is_bonded": "O to 1 Ta", "the_last_copy's_wavenumbers_cm-1": "209 329 470 552 832 3658", "structure_Å": "O 2.78 -0.21 1.44; H 2.28 0.60 1.65; O 2.78 5.00 1.44; H 2.27 5.81 1.65; O 8.67 4.64 0.12; H 8.47 4.66 1.10; O 8.67 9.85 0.12; H 8.47 9.87 1.10; O 2.33 7.62 1.02; H 2.21 8.49 1.50; O 2.33 2.41 1.02; H 2.22 3.28 1.50; O -0.34 6.42 0.47; H -0.61 6.13 1.37; O -0.34 11.63 0.47; H -0.60 11.34 1.37; O 8.31 2.33 1.41; H 7.65 1.62 1.63; O 8.31 7.54 1.41; H 7.65 6.84 1.63; O 4.63 8.79 0.52; H 4.09 8.21 1.11; O 4.63 3.58 0.52; H 4.09 3.00 1.11; O 6.89 5.27 1.39; H 6.01 5.39 1.81; O 6.89 10.48 1.39; H 6.01 10.60 1.81"}}, {"copies": 16, "per_nm²": 14.3, "mean_of_all_copies_eV": {"rev-vdW-DF2": -0.9, "r²SCAN+rVV10": -1.03, "optB88-vdW": -0.97, "RPBE": -0.38}, "in_rev-vdW-DF2": {"copies_by_their_bonds": {"O to 2 Ta": 7, "O to 1 Ta": 6, "O to 1 N": 2, "O to 3 Ta": 1}, "bonds_to_the_slab_Å": {"O–N": "1.46", "O–Ta": "1.95 to 2.25"}, "to_the_nearest_other_copy_Å": "2.31 to 2.58", "mean_bader_charge_e": -0.54, "work_function_eV": 4.53, "largest_move_of_a_slab_atom_Å": 1.1, "the_last_copy_is_bonded": "O to 1 N", "the_last_copy's_wavenumbers_cm-1": "247 345 568 693 1367 3136", "structure_Å": "O 10.23 6.18 0.52; H 9.77 5.81 1.30; O 10.13 1.18 0.63; H 10.94 1.47 1.10; O 4.55 8.82 0.50; H 3.89 8.33 1.07; O 4.50 3.52 0.47; H 5.28 3.63 1.07; O 3.00 0.21 1.45; H 2.49 1.06 1.54; O 3.01 5.28 1.47; H 2.42 6.06 1.60; O 9.14 3.46 2.23; H 10.08 3.36 2.44; O 9.02 8.11 1.82; H 9.77 8.65 2.11; O 7.00 4.04 1.19; H 7.28 4.56 1.97; O 8.68 9.79 0.04; H 8.80 10.18 0.94; O 7.76 6.42 0.72; H 7.13 6.78 1.38; O 7.60 1.21 0.93; H 6.79 1.38 1.49; O 2.26 7.80 1.10; H 1.80 8.47 1.63; O 1.91 2.53 1.14; H 2.20 3.36 1.58; O 5.28 1.27 1.50; H 4.45 0.79 1.83; O 5.36 6.50 1.54; H 4.55 6.02 1.89"}}], "denser_layers": "The search stopped once further copies bound over 3.5 eV more weakly than a lone one on PET-MAD. Beyond 14 in the cell further copies bind over 3.5 eV more weakly than a lone one in rev-vdW-DF2, so those rows are forced packings. A real layer may saturate well before that, or take up more by rebuilding the face further.", "lower_structures": ["In rev-vdW-DF2, with 13 in the cell, a start in which two copies came within bonding distance ended 1.01 eV a cell lower, so that layer is at best metastable.", "In rev-vdW-DF2, with 14 in the cell, a start in which two copies came within bonding distance ended 2.42 eV a cell lower, so that layer is at best metastable.", "In rev-vdW-DF2, with 16 in the cell, a start in which two copies came within bonding distance ended 2.28 eV a cell lower, so that layer is at best metastable."], "whether_the_methods_agree_on_further_copies": {"margin_eV": 0.05, "on_each_member's_sign": {"agree": 8, "disagree": 0}, "on_each_pair's_order": {"agree": 26, "disagree": 0, "too_close_to_tell": 2}}, "doubts": ["Some of these results are doubtful; see the notes after them."], "notes_on_the_results": {"doubts": ["The layer of 15 has no energy. In DFT two copies joined.", "With 16 in the cell, the vibrating copy is bonded to a light atom of the slab, which is held still. By the reduced mass that can put the bond's stretch a quarter or more too low.", "With 16 in the cell, atoms of the slab move by up to 1.1 Å, which the listed structures don't show. So those energies include a lifting of atoms or a rebuilding of the face, which wasn't searched for itself. They can lie several eV a cell above the lowest, so no further copy's energy is listed between such a row and the next."]}, "run_times": ["a search for a fragment's layers with the learned potential PET-MAD (128 atoms): 4,245 s on 16 vCPUs (AMD EPYC).", "anneals by molecular dynamics, and relaxations with a learned potential, and not DFT, 10 runs (98 to 128 atoms): 84 to 191 s each on one shared H100.", "relaxations with a learned potential, and not DFT, 10 runs (98 to 128 atoms): 2 to 4 s each on one shared H100.", "rev-vdW-DF2 relaxation of a slab in our DFT code, 49 runs (96 to 128 atoms): 72 to 2,171 s each on 16 vCPUs (AMD EPYC, Intel Xeon).", "rev-vdW-DF2 single point on a slab in our DFT code, with a search for lower electronic states, 11 runs (96 to 128 atoms): 51 to 2,076 s each on 16 vCPUs (AMD EPYC, Intel Xeon).", "r²SCAN+rVV10 single point on a slab in our DFT code, with a search for lower electronic states, 10 runs (96 to 128 atoms): 235 to 876 s each on 16 vCPUs (AMD EPYC, Intel Xeon).", "optB88-vdW single point on a slab in our DFT code, with a search for lower electronic states, 10 runs (96 to 128 atoms): 78 to 218 s each on 16 vCPUs (AMD EPYC, Intel Xeon).", "RPBE single point on a slab in our DFT code, with a search for lower electronic states, 10 runs (96 to 128 atoms): 80 to 311 s each on 16 vCPUs (AMD EPYC, Intel Xeon).", "rev-vdW-DF2 force constants of an adsorbate by finite differences in our DFT code, 9 runs (98 to 128 atoms): 270 to 1,116 s each on 16 vCPUs (AMD EPYC, Intel Xeon)."]}